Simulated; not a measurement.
{"formula": "RbTiTe2", "space_group": "C2/c", "property": "refractive index and optical absorption", "method": {"name": "r²SCAN+rVV10 by independent particles, moved to HSE06's gap, without excitons, local fields, phonons or spin–orbit coupling", "program": "dft", "known_error": "We have no test on magnets, and in our tests on 54 other crystals with direct gaps over 1.2 eV, it missed the refractive index measured below the gap by 3% on average."}, "notes": ["In a magnet one shift for all transitions is crude, and those within an ion's own shell, which colour many such crystals, are missing. If p, d or f levels of Te form a band edge, spin–orbit coupling mixes them, which can brighten a weak or forbidden transition, though not one that parity forbids, and can shrink the spread between polarisations.", "HSE06 can hold up moments and open a false gap in a compound that is really a metal, as many with one d electron or a mixed valence are.", "The onsets share the error of HSE06's gap. In our tests on 44 magnetic insulators of 3d metals, HSE06 missed the measured gap, mostly an edge of absorption, by 0.7 eV on average, and was usually too wide.", "The remaining notes are on the crystal's structure and ground state.", "Without a U, the gap in r²SCAN+rVV10 of a compound with moments on an open d shell can be several times too narrow.", "r²SCAN+rVV10 can choose the wrong magnetic order, or give one to a crystal that really has none."], "caution": "Some of these results are doubtful; see the notes after them.", "structure": {"cell": {"a": 8.01, "b": 13.048, "c": 6.389, "beta": 114.44}, "sites": [["Rb", "4e", 0, 0.1415, 0.25], ["Ti", "4e", 0, 0.5031, 0.25], ["Te", "8f", 0.2094, 0.3856, 0.1148]], "relaxed_in": "r²SCAN+rVV10", "starting_structure": "a calculated one from the Alexandria database"}, "values": {"refractive_index_at_long_wavelengths": 2.37, "electronic_permittivity": 5.64, "refractive_index_at_589_nm": 2.7, "refractive_index_at_589_nm_by_polarisation": {"at 4° from b": 2.41, "nearly perpendicular to the bc plane": 2.49, "at 4° from c": 3.21}, "birefringence_at_long_wavelengths": 0.384, "birefringence_at_589_nm": 0.793, "abbe_number": null, "onset_of_direct_absorption_at_1_per_μm_eV": 2.26, "onset_above_band_gap_eV": 0.35, "onset_of_direct_absorption_at_10_per_μm_eV": 2.87, "direct_absorption_at_589_nm_per_μm": 0.049, "efficiency_of_an_ideal_solar_cell_0.5_μm_thick_by_direct_absorption_percent": 15.3}, "ground_state": {"method": "r²SCAN+rVV10", "program": "dft", "energy_above_hull_meV_per_atom": 24, "magnetic_order": "antiferromagnetic", "kind_of_order_is_decided_in_this_method": false}, "notes_on_the_results": {"notes": ["Every transition is moved up by 0.97 eV, which makes the least direct gap 1.98 eV, as in HSE06. The band gap in HSE06 is 1.91 eV, and without phonons nothing is absorbed between the two.", "The transition across r²SCAN+rVV10's least direct gap is weak: its Kane energy 2|p|²/m is 0.01 eV, as a mean over polarisations. The first transition at that point whose mean Kane energy is 1 eV or more lies 1.14 eV higher.", "Some polarisation reaches 1 per μm at 1.98 eV, but from 2.03 to 2.23 eV none does, and only at 2.45 eV do they all. The first polarisation lies at 4° from c and the last at 28° from b, 90° apart. In between, the strongest absorption falls back to 0.08 per μm, at 2.14 eV.", "Up to 9 eV, the mean ε₂, smoothed by 0.1 eV, has peaks of 6.6 at 3.0 eV, 5.9 at 4.8 eV and 5.2 at 8.0 eV.", "Light of 589 nm lies above the direct gap, so the index there is the real part of a complex one, which we haven't tested and which can change fast with the wavelength. The mean index rises by 0.2160 from 656 to 486 nm, for an Abbe number of 7.9, which doesn't count, since the crystal absorbs at or near those wavelengths.", "The mean indices, the absorption, its onsets and the efficiency are from n and k averaged over the three principal polarisations, whose permittivities are the eigenvalues of the complex tensor. The electronic permittivity is the mean of those eigenvalues in the static limit, and so needn't be the mean index squared. At 589 nm the three polarisations have indices of 2.41, 2.49 and 3.21, and coefficients 4πk/λ of 0.04, 0.02 and 0.09 per μm. The onsets that are given for single polarisations are for linear ones, which needn't be these. Where the polarisations differ much, a real film or powder can be far from their mean, depending on its grains' size and orientation.", "Sunlight (AM1.5G) offers 16.7 mA/cm² above the band gap of 1.91 eV, of which a film 500 nm thick on a mirror, with no reflection at its front, absorbs 10.4 by direct transitions. With only the radiative loss of a perfect absorber with that gap, a film's efficiency would be 15.3%.", "A weaker band lies below the main absorption, and the onset at 1 per μm may be either's.", "The remaining notes are on the crystal's structure and ground state.", "The magnetic order is undecided, since the lowest states are too close to rank with confidence."]}, "run_times": {"this_property": ["HSE06 single point with band energies (16 atoms, 18 k-points, bands at 10 k-points, spin-polarised): 3.6 min on 32 vCPUs (Intel Xeon).", "r²SCAN+rVV10 single point with independent-particle optics (16 atoms, 80 k-points, 20-point k-mesh for the optics, 228 bands, k·p interpolation between the k-points, spin-polarised): 96 s on 16 vCPUs (AMD EPYC).", "r²SCAN+rVV10 single point with independent-particle optics (16 atoms, 80 k-points, 1 k-point for the optics, 48 empty bands, spin-polarised): 63 s on 16 vCPUs (AMD EPYC).", "Together these used 2.6 vCPU-hours."]}}